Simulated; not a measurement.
{"material": "HfRh on Ge(001)", "family": "metallic compounds on silicon and germanium", "design": {"semiconductor": "Ge", "face": "(001)", "contact": "HfRh"}, "name": "HfRh on Ge(001)", "semiconductor": "Ge", "semiconductor_face": "(001)", "contact": "HfRh", "contact_structure": "relaxed from COD 1522742", "contact_space_group": "Pm-3m", "spin": "none, so any magnetic order is left out", "terminating_element": null, "segregated_element": null, "method": "Periodic cells of alternating semiconductor and contact, each with two interfaces and its own orientation of the contact, which takes the strain. The learned potential PET-MAD chose each cell's endings and arrangement. Our DFT code then relaxed all but the semiconductor's middle in r²SCAN (PAW, 480 eV). A barrier joins r²SCAN's Fermi level to the bulk's HSE06 band edges through the electrostatic potential in that middle, with spin–orbit coupling in the valence edge. It and the interface energy are means of the cell's two interfaces. The interface energy is against the bulk semiconductor and the strained contact, whose strain energy is the learned potential's, at the chemical potentials given, and against the pure element for any added atoms. A relaxation has settled once its forces are under 0.12 eV/Å and the next step promises under 0.03 eV, or once they are under 0.35 eV/Å and two steps have gained under 0.03 eV.", "check_against_measurements": {"summary": "This method failed its comparison with measurements on such contacts. Against published barriers of 12 compound contacts on Si and Ge, half of them sputtered nitrides and most with one reading, it was 0.30 eV off (root mean square). The difference between two contacts was 0.36 eV off, which is worse than the 0.26 eV of predicting none, and had the right sign in only 7 of 18 pairs that differ by 0.2 eV or more. Three of the nitrides, including the worst miss, had an amorphous layer at the interface, which the calculation lacks, but it fails without them too. SiGe and interface energies are unchecked. So these values are this method's, and aren't known to be a real contact's.", "properties": {}}, "known_limit": "In the comparison with measurements, six of the seven contacts on Ge whose electron barriers were calculated under 0.35 eV measure 0.49 to 0.60 eV. So a low calculated electron barrier on Ge, or a high one for holes, is probably not a real contact's.", "notes": ["every interface is clean and at 0 K; the search lets the outer 3 to 4 Å of each crystal mix, which for a reactive metal can take up most or all of the contact, as that may be only 11 Å thick", "the search is short and can miss the lowest arrangement, and the barriers have no image lowering or band bending", "the k-mesh is shifted to leave out the zone's centre, so states at a band's very edge aren't sampled; a negative barrier means that the Fermi level lies in the band, and its size is rough", "VASP supplied the band edges' small steps from the k-mesh to the true extrema, and the spin–orbit shift"], "caution": "Some of these results are doubtful; see the notes after them.", "electron_barrier_eV": 0.45, "hole_barrier_eV": 0.2, "hse06_band_gap_eV": 0.65, "interface_energy_J_per_m2": 0.49, "values_are": "means over the cells", "cells_without_a_result": 0, "barrier_standard_error_eV": 0.08, "barrier_standard_error_is": "from these cells' scatter", "chemical_potentials_against_the_elements_eV": {"Ge": 0.0, "Hf": -0.87, "Rh": -0.87}, "cells": [{"contact_face": "(111)", "contact_strains_percent": [4.7, 0.7], "area_angstrom2": 96.6, "formula": "Ge94Hf30Rh35", "electron_barrier_eV": 0.61, "hole_barrier_eV": 0.05, "interface_energy_J_per_m2": 0.34, "k_mesh": [4, 2, 1], "largest_force_eV_per_angstrom": 0.095, "relaxation_settled": true, "thickest_mixed_layer_angstrom": 0.1, "contact_atoms": 65, "contact_atoms_over_3.6_angstrom_from_the_semiconductors": 32, "structure_from_the_learned_potential": {"lattice_angstrom": [[-8.027, 0.0, 0.0], [-4.013, -12.04, 0.0], [0.0, 3.278, 33.83]], "species": ["Hf", "Hf", "Hf", "Hf", "Hf", "Rh", "Rh", "Rh", "Rh", "Rh", "Hf", "Hf", "Hf", "Hf", "Hf", "Rh", "Rh", "Rh", "Rh", "Rh", "Ge", "Ge", "Ge", "Ge", "Ge", "Ge", "Ge", "Ge", "Ge", "Ge", "Ge", "Ge", "Ge", "Ge", "Ge", "Ge", "Ge", "Ge", "Ge", "Ge", "Ge", "Ge", "Ge", "Ge", "Ge", "Ge", "Ge", "Ge", "Ge", "Ge", "Ge", "Ge", "Ge", "Ge", "Ge", "Ge", "Ge", "Ge", "Ge", "Ge", "Ge", "Ge", "Ge", "Ge", "Ge", "Ge", "Ge", "Ge", "Ge", "Ge", "Ge", "Ge", "Ge", "Ge", "Ge", "Ge", "Ge", "Ge", "Ge", "Ge", "Ge", "Ge", "Ge", "Ge", "Ge", "Ge", "Ge", "Ge", "Ge", "Ge", "Ge", "Ge", "Ge", "Ge", "Ge", "Ge", "Ge", "Ge", "Ge", "Ge", "Ge", "Ge", "Ge", "Ge", "Ge", "Ge", "Ge", "Ge", "Ge", "Ge", "Ge", "Ge", "Ge", "Ge", "Rh", "Rh", "Rh", "Rh", "Rh", "Hf", "Hf", "Hf", "Hf", "Hf", "Rh", "Rh", "Rh", "Rh", "Rh", "Hf", "Hf", "Hf", "Hf", "Hf", "Rh", "Rh", "Rh", "Rh", "Rh", "Hf", "Hf", "Hf", "Hf", "Hf", "Rh", "Rh", "Rh", "Rh", "Rh", "Hf", "Hf", "Hf", "Hf", "Hf", "Rh", "Rh", "Rh", "Rh", "Rh"], "cartesian_positions_angstrom": [[-9.243, -11.726, -13.689], [-4.997, -4.73, -13.536], [-1.026, -2.048, -13.644], [-9.428, -6.877, -13.388], [-5.446, -9.434, -13.132], [-2.343, -4.28, -12.754], [-6.664, -12.088, -12.818], [-6.307, -2.266, -12.68], [-10.581, -9.458, -12.428], [-6.692, -6.836, -12.412], [-3.862, -11.867, -11.578], [-7.801, -4.366, -11.613], [-3.787, -2.144, -11.637], [-8.093, -9.12, -11.252], [-3.908, -7.088, -11.238], [-5.007, -4.588, -10.977], [-9.147, -11.838, -11.074], [-4.952, -9.515, -10.58], [-9.137, -6.585, -10.78], [-1.079, -2.127, -10.958], [-6.626, -11.432, -10.439], [-2.58, -4.618, -10.28], [-6.521, -2.018, -10.099], [-6.653, -6.245, -9.873], [-10.578, -9.972, -9.869], [-9.834, -7.889, -8.741], [-5.877, -8.224, -8.656], [-6.047, -3.996, -8.596], [-10.068, -12.091, -8.547], [-2.005, -3.261, -8.356], [-2.008, -0.699, -8.437], [-3.879, -7.937, -7.22], [-7.92, -8.128, -7.182], [-8.029, -3.986, -7.099], [-4.055, -3.925, -7.086], [-0.03, -0.033, -7.096], [-4.037, -0.085, -7.1], [-8.023, -6.075, -5.734], [-7.994, -2.008, -5.64], [-4.0, -5.988, -5.71], [-4.057, -2.001, -5.612], [-8.022, -10.079, -5.701], [-4.005, -9.976, -5.741], [-6.02, -10.033, -4.257], [-6.02, -6.02, -4.257], [-10.033, -10.033, -4.257], [-2.007, -6.02, -4.257], [-2.007, -2.007, -4.257], [-6.02, -2.007, -4.257], [-6.02, -8.027, -2.838], [-6.02, -4.013, -2.838], [-10.033, -8.027, -2.838], [-2.007, -4.013, -2.838], [-2.007, 0.0, -2.838], [-6.02, 0.0, -2.838], [-4.013, -12.04, -1.419], [-4.013, -8.027, -1.419], [-8.027, -12.04, -1.419], [-8.027, -8.027, -1.419], [-8.027, -4.013, -1.419], [-4.013, -4.013, -1.419], [-4.013, -10.033, 0.0], [-4.013, -6.02, 0.0], [-8.027, -10.033, 0.0], [-8.027, -6.02, 0.0], [-8.027, -2.007, 0.0], [-4.013, -2.007, 0.0], [-6.02, -2.007, 1.419], [-10.033, -10.033, 1.419], [-2.007, -2.007, 1.419], [-6.02, -10.033, 1.419], [-6.02, -6.02, 1.419], [-2.007, -6.02, 1.419], [-6.02, 0.0, 2.838], [-10.033, -8.027, 2.838], [-2.007, 0.0, 2.838], [-6.02, -8.027, 2.838], [-6.02, -4.013, 2.838], [-2.007, -4.013, 2.838], [-4.013, -4.013, 4.257], [-8.027, -12.04, 4.257], [-8.027, -4.013, 4.257], [-4.013, -12.04, 4.257], [-4.013, -8.027, 4.257], [-8.027, -8.027, 4.257], [-4.035, -2.002, 5.712], [-8.04, -10.034, 5.727], [-8.023, -2.012, 5.706], [-4.046, -10.035, 5.726], [-3.996, -6.024, 5.666], [-7.994, -6.017, 5.586], [-9.943, -6.013, 6.989], [-6.054, -6.03, 7.025], [-2.014, -2.051, 7.129], [-10.067, -10.017, 7.169], [-6.037, -1.954, 7.19], [-6.049, -10.096, 7.215], [-5.943, -4.066, 8.495], [-1.918, -4.101, 8.496], [-10.01, -7.924, 8.491], [-6.08, -7.978, 8.529], [-2.128, -0.134, 8.649], [-10.186, -11.972, 8.677], [-3.939, -4.706, 9.808], [-4.043, -7.239, 9.709], [-7.921, -4.038, 9.945], [-8.069, -7.962, 10.066], [-4.191, -0.27, 10.125], [-4.228, -11.93, 10.212], [-7.407, -1.94, 11.335], [-7.516, -10.276, 11.272], [-7.554, -5.991, 11.55], [-3.471, -3.606, 11.961], [-3.659, -8.59, 11.672], [-5.016, -1.474, 12.193], [-5.118, -10.59, 12.145], [-5.071, -6.233, 12.565], [-8.911, -3.805, 12.398], [-9.25, -8.729, 12.33], [-2.112, -1.204, 12.638], [-10.34, -11.157, 12.7], [-2.348, -6.19, 13.062], [-6.242, -3.878, 13.147], [-6.401, -8.409, 13.047], [-7.677, -11.085, 13.782], [-7.486, -1.52, 13.932], [-7.791, -6.033, 14.154], [-3.821, -4.208, 14.434], [-3.706, -8.539, 14.151], [-4.865, -11.004, 14.701], [-4.793, -1.486, 14.785], [-5.117, -6.323, 15.265], [-9.19, -3.733, 14.962], [-9.023, -8.667, 14.861], [-10.252, -11.162, 15.453], [-6.261, -8.901, 15.662], [-2.334, -6.44, 15.795], [-6.444, -3.824, 15.9], [-2.13, -1.177, 15.34], [-3.826, -3.731, 17.026], [-7.642, -1.396, 16.597], [-7.632, -11.086, 16.535], [-3.621, -8.679, 16.891], [-7.957, -6.138, 16.902], [-5.073, -1.276, 17.56], [-4.974, -11.144, 17.477], [-8.971, -8.904, 17.462], [-5.407, -5.939, 17.952], [-9.102, -3.599, 17.688], [-2.667, -6.079, 18.635], [-6.612, -3.694, 18.722], [-2.345, -1.258, 18.388], [-10.343, -11.09, 18.451], [-6.459, -8.506, 18.378], [-4.081, -4.046, 19.939], [-7.781, -1.239, 19.515], [-7.799, -11.01, 19.414], [-4.051, -8.18, 19.61], [-8.066, -5.84, 19.847]]}, "structure_relaxed_in_r2scan": {"lattice_angstrom": [[-8.027, 0.0, 0.0], [-4.013, -12.04, 0.0], [0.106, 3.469, 33.718]], "species": ["Hf", "Hf", "Hf", "Hf", "Hf", "Rh", "Rh", "Rh", "Rh", "Rh", "Hf", "Hf", "Hf", "Hf", "Hf", "Rh", "Rh", "Rh", "Rh", "Rh", "Ge", "Ge", "Ge", "Ge", "Ge", "Ge", "Ge", "Ge", "Ge", "Ge", "Ge", "Ge", "Ge", "Ge", "Ge", "Ge", "Ge", "Ge", "Ge", "Ge", "Ge", "Ge", "Ge", "Ge", "Ge", "Ge", "Ge", "Ge", "Ge", "Ge", "Ge", "Ge", "Ge", "Ge", "Ge", "Ge", "Ge", "Ge", "Ge", "Ge", "Ge", "Ge", "Ge", "Ge", "Ge", "Ge", "Ge", "Ge", "Ge", "Ge", "Ge", "Ge", "Ge", "Ge", "Ge", "Ge", "Ge", "Ge", "Ge", "Ge", "Ge", "Ge", "Ge", "Ge", "Ge", "Ge", "Ge", "Ge", "Ge", "Ge", "Ge", "Ge", "Ge", "Ge", "Ge", "Ge", "Ge", "Ge", "Ge", "Ge", "Ge", "Ge", "Ge", "Ge", "Ge", "Ge", "Ge", "Ge", "Ge", "Ge", "Ge", "Ge", "Ge", "Ge", "Rh", "Rh", "Rh", "Rh", "Rh", "Hf", "Hf", "Hf", "Hf", "Hf", "Rh", "Rh", "Rh", "Rh", "Rh", "Hf", "Hf", "Hf", "Hf", "Hf", "Rh", "Rh", "Rh", "Rh", "Rh", "Hf", "Hf", "Hf", "Hf", "Hf", "Rh", "Rh", "Rh", "Rh", "Rh", "Hf", "Hf", "Hf", "Hf", "Hf", "Rh", "Rh", "Rh", "Rh", "Rh"], "cartesian_positions_angstrom": [[-9.261, -11.831, -13.632], [-4.923, -5.124, -13.489], [-1.132, -2.296, -13.62], [-9.597, -7.051, -13.389], [-5.676, -9.716, -13.05], [-2.297, -4.49, -12.759], [-6.781, -12.488, -12.761], [-6.728, -1.963, -12.584], [-10.803, -9.77, -12.41], [-6.749, -7.082, -12.338], [-4.104, -11.995, -11.421], [-7.743, -4.404, -11.626], [-4.109, -2.462, -11.763], [-8.399, -9.146, -11.222], [-3.874, -7.342, -11.176], [-5.09, -4.998, -10.841], [-9.288, -12.004, -10.993], [-5.124, -9.579, -10.497], [-9.219, -6.526, -10.792], [-1.238, -2.349, -10.774], [-6.869, -11.446, -10.554], [-2.672, -4.613, -10.303], [-6.664, -2.033, -10.012], [-6.889, -6.378, -9.822], [-10.73, -10.031, -9.847], [-9.862, -7.911, -8.763], [-5.92, -8.243, -8.557], [-5.97, -3.991, -8.617], [-10.091, -12.098, -8.491], [-1.949, -3.264, -8.369], [-1.992, -0.673, -8.542], [-3.889, -7.902, -7.196], [-7.968, -8.122, -7.14], [-7.972, -4.01, -7.118], [-4.001, -3.892, -7.087], [-0.067, -0.015, -7.093], [-3.995, -0.056, -7.123], [-8.031, -6.06, -5.722], [-8.001, -2.015, -5.658], [-3.988, -5.958, -5.701], [-4.046, -1.97, -5.618], [-8.028, -10.077, -5.684], [-4.006, -9.962, -5.742], [-6.02, -10.033, -4.257], [-6.02, -6.02, -4.257], [-10.033, -10.033, -4.257], [-2.007, -6.02, -4.257], [-2.007, -2.007, -4.257], [-6.02, -2.007, -4.257], [-6.02, -8.027, -2.838], [-6.02, -4.013, -2.838], [-10.033, -8.027, -2.838], [-2.007, -4.013, -2.838], [-2.007, 0.0, -2.838], [-6.02, 0.0, -2.838], [-4.013, -12.04, -1.419], [-4.013, -8.027, -1.419], [-8.027, -12.04, -1.419], [-8.027, -8.027, -1.419], [-8.027, -4.013, -1.419], [-4.013, -4.013, -1.419], [-4.013, -10.033, 0.0], [-4.013, -6.02, 0.0], [-8.027, -10.033, 0.0], [-8.027, -6.02, 0.0], [-8.027, -2.007, 0.0], [-4.013, -2.007, 0.0], [-6.02, -2.007, 1.419], [-10.033, -10.033, 1.419], [-2.007, -2.007, 1.419], [-6.02, -10.033, 1.419], [-6.02, -6.02, 1.419], [-2.007, -6.02, 1.419], [-6.02, 0.0, 2.838], [-10.033, -8.027, 2.838], [-2.007, 0.0, 2.838], [-6.02, -8.027, 2.838], [-6.02, -4.013, 2.838], [-2.007, -4.013, 2.838], [-4.013, -4.013, 4.257], [-8.027, -12.04, 4.257], [-8.027, -4.013, 4.257], [-4.013, -12.04, 4.257], [-4.013, -8.027, 4.257], [-8.027, -8.027, 4.257], [-4.052, -1.997, 5.696], [-8.055, -10.025, 5.736], [-8.022, -2.015, 5.69], [-4.062, -10.028, 5.719], [-4.032, -6.023, 5.666], [-8.008, -6.011, 5.599], [-9.983, -5.98, 6.981], [-6.075, -6.024, 7.061], [-2.019, -2.027, 7.081], [-10.093, -9.985, 7.172], [-6.05, -1.932, 7.177], [-6.056, -10.067, 7.216], [-5.949, -4.025, 8.496], [-1.972, -4.053, 8.468], [-10.096, -7.87, 8.493], [-6.142, -7.981, 8.578], [-2.115, -0.126, 8.606], [-10.18, -11.951, 8.668], [-3.952, -4.586, 9.872], [-4.124, -7.124, 9.745], [-7.956, -4.04, 9.885], [-8.172, -7.909, 10.092], [-4.163, -0.295, 10.078], [-4.218, -11.988, 10.197], [-7.335, -2.005, 11.334], [-7.386, -10.335, 11.225], [-7.459, -5.975, 11.535], [-3.328, -3.677, 12.129], [-3.6, -8.605, 11.588], [-4.917, -1.557, 12.156], [-5.043, -10.546, 12.087], [-4.969, -6.273, 12.434], [-8.766, -3.929, 12.362], [-9.252, -8.987, 12.205], [-1.934, -1.219, 12.55], [-10.377, -11.354, 12.659], [-2.208, -6.284, 13.04], [-6.112, -3.938, 13.134], [-6.36, -8.373, 12.96], [-7.606, -11.142, 13.731], [-7.375, -1.648, 13.91], [-7.621, -6.111, 14.161], [-3.776, -4.45, 14.509], [-3.616, -8.706, 14.026], [-4.822, -11.061, 14.616], [-4.629, -1.627, 14.73], [-5.049, -6.459, 15.32], [-9.195, -3.809, 14.898], [-8.956, -8.78, 14.749], [-10.247, -11.19, 15.49], [-6.219, -8.945, 15.589], [-2.26, -6.678, 15.757], [-6.366, -3.894, 15.933], [-2.017, -1.209, 15.332], [-3.777, -3.768, 17.07], [-7.515, -1.436, 16.54], [-7.593, -11.17, 16.442], [-3.534, -8.827, 16.797], [-7.948, -6.172, 16.896], [-4.974, -1.323, 17.488], [-4.84, -11.158, 17.384], [-8.898, -8.992, 17.368], [-5.434, -6.061, 17.965], [-9.024, -3.553, 17.545], [-2.708, -6.207, 18.543], [-6.582, -3.739, 18.694], [-2.242, -1.296, 18.26], [-10.225, -11.112, 18.566], [-6.414, -8.596, 18.298], [-4.11, -4.208, 19.851], [-7.603, -1.266, 19.396], [-7.655, -11.154, 19.178], [-4.018, -8.332, 19.553], [-8.137, -5.75, 19.738]]}}, {"contact_face": "(110)", "contact_strains_percent": [6.8, 0.7], "area_angstrom2": 96.6, "formula": "Ge98Hf44Rh42", "electron_barrier_eV": 0.23, "hole_barrier_eV": 0.42, "interface_energy_J_per_m2": 0.45, "k_mesh": [6, 2, 1], "largest_force_eV_per_angstrom": 0.087, "relaxation_settled": true, "thickest_mixed_layer_angstrom": 1.0, "contact_atoms": 86, "contact_atoms_over_3.6_angstrom_from_the_semiconductors": 58, "structure_from_the_learned_potential": {"lattice_angstrom": [[4.013, 4.013, 0.0], [-12.04, 12.04, 0.0], [0.407, -1.587, 38.721]], "species": ["Hf", "Hf", "Hf", "Hf", "Hf", "Rh", "Rh", "Rh", "Hf", "Rh", "Rh", "Rh", "Rh", "Rh", "Rh", "Hf", "Rh", "Rh", "Hf", "Hf", "Hf", "Rh", "Hf", "Hf", "Ge", "Ge", "Ge", "Ge", "Ge", "Hf", "Ge", "Ge", "Ge", "Ge", "Ge", "Ge", "Ge", "Ge", "Ge", "Ge", "Ge", "Ge", "Ge", "Ge", "Ge", "Ge", "Ge", "Ge", "Ge", "Ge", "Ge", "Ge", "Ge", "Ge", "Ge", "Ge", "Ge", "Ge", "Ge", "Ge", "Ge", "Ge", "Ge", "Ge", "Ge", "Ge", "Ge", "Ge", "Ge", "Ge", "Ge", "Ge", "Ge", "Ge", "Ge", "Ge", "Ge", "Ge", "Ge", "Ge", "Ge", "Ge", "Ge", "Ge", "Ge", "Ge", "Ge", "Ge", "Ge", "Ge", "Ge", "Ge", "Ge", "Ge", "Ge", "Ge", "Ge", "Ge", "Ge", "Ge", "Ge", "Ge", "Ge", "Ge", "Ge", "Ge", "Ge", "Ge", "Ge", "Ge", "Ge", "Ge", "Ge", "Ge", "Ge", "Ge", "Hf", "Ge", "Ge", "Ge", "Ge", "Ge", "Ge", "Ge", "Hf", "Hf", "Hf", "Rh", "Hf", "Rh", "Hf", "Hf", "Rh", "Rh", "Rh", "Rh", "Rh", "Rh", "Hf", "Rh", "Rh", "Rh", "Rh", "Hf", "Hf", "Hf", "Hf", "Hf", "Rh", "Rh", "Rh", "Rh", "Rh", "Rh", "Hf", "Hf", "Hf", "Hf", "Hf", "Hf", "Rh", "Rh", "Rh", "Rh", "Rh", "Rh", "Hf", "Hf", "Hf", "Hf", "Hf", "Hf", "Rh", "Rh", "Rh", "Rh", "Rh", "Rh", "Hf", "Hf", "Hf", "Hf", "Hf", "Hf"], "cartesian_positions_angstrom": [[-9.119, 10.533, -14.29], [0.322, 4.551, -14.489], [-2.308, 9.874, -14.302], [-3.036, 5.385, -14.278], [-5.784, 10.076, -14.248], [-1.886, 2.886, -14.183], [-1.011, 7.406, -14.262], [-7.128, 12.513, -14.171], [-8.674, 15.228, -13.948], [-10.27, 12.932, -14.111], [-7.928, 8.076, -14.06], [-4.184, 7.848, -14.174], [-10.614, 10.604, -12.188], [-1.288, 5.181, -12.217], [1.582, 4.62, -12.251], [0.108, 2.078, -12.362], [-4.037, 9.924, -12.022], [-7.703, 10.263, -11.954], [-6.01, 7.932, -11.927], [-8.792, 12.752, -11.88], [0.73, 7.104, -11.952], [-4.253, 5.664, -11.886], [-2.484, 7.765, -11.946], [-5.521, 12.169, -11.837], [-8.515, 15.584, -11.085], [-2.147, 9.901, -10.149], [-5.895, 10.019, -10.119], [-9.48, 10.254, -10.046], [-2.469, 5.742, -10.069], [-0.068, 4.178, -10.078], [1.756, 2.047, -9.998], [-1.75, 1.883, -9.969], [-5.9, 12.106, -8.688], [-2.138, 7.898, -8.679], [-6.033, 7.971, -8.667], [-9.903, 12.119, -8.516], [-2.195, 3.907, -8.403], [2.139, 3.97, -8.386], [-4.068, 8.019, -7.179], [-7.992, 8.025, -7.176], [-7.891, 12.086, -7.156], [-0.203, 7.999, -7.095], [-11.891, 11.999, -7.042], [-0.029, 4.063, -7.053], [-8.003, 10.042, -5.728], [-7.997, 14.013, -5.652], [-4.036, 6.034, -5.709], [-4.016, 10.032, -5.721], [0.0, 2.015, -5.684], [-0.02, 6.043, -5.642], [-2.007, 10.033, -4.257], [-6.02, 10.033, -4.257], [2.007, 6.02, -4.257], [-2.007, 6.02, -4.257], [-6.02, 14.047, -4.257], [2.007, 2.007, -4.257], [-6.02, 8.027, -2.838], [-6.02, 12.04, -2.838], [-2.007, 4.013, -2.838], [-2.007, 8.027, -2.838], [-10.033, 12.04, -2.838], [2.007, 4.013, -2.838], [0.0, 8.027, -1.419], [-4.013, 8.027, -1.419], [4.013, 4.013, -1.419], [0.0, 4.013, -1.419], [-4.013, 12.04, -1.419], [-8.027, 12.04, -1.419], [-4.013, 6.02, 0.0], [-4.013, 10.033, 0.0], [0.0, 2.007, 0.0], [0.0, 6.02, 0.0], [-8.027, 10.033, 0.0], [-8.027, 14.047, 0.0], [2.007, 6.02, 1.419], [-2.007, 6.02, 1.419], [-6.02, 14.047, 1.419], [2.007, 2.007, 1.419], [-2.007, 10.033, 1.419], [-6.02, 10.033, 1.419], [-2.007, 4.013, 2.838], [-2.007, 8.027, 2.838], [-10.033, 12.04, 2.838], [2.007, 4.013, 2.838], [-6.02, 8.027, 2.838], [-6.02, 12.04, 2.838], [4.013, 4.013, 4.257], [0.0, 4.013, 4.257], [-4.013, 12.04, 4.257], [-8.027, 12.04, 4.257], [0.0, 8.027, 4.257], [-4.013, 8.027, 4.257], [0.045, 2.005, 5.689], [0.034, 6.015, 5.663], [-8.1, 10.032, 5.688], [-8.031, 14.045, 5.702], [-4.02, 6.022, 5.672], [-4.036, 10.039, 5.684], [-1.981, 5.995, 7.049], [-6.031, 6.034, 7.099], [-6.085, 10.078, 7.071], [2.047, 5.964, 7.088], [-10.009, 14.038, 7.17], [-6.069, 14.043, 7.19], [-1.956, 7.996, 8.452], [-1.871, 3.981, 8.448], [-6.138, 8.084, 8.483], [-6.144, 12.0, 8.603], [2.085, 4.017, 8.596], [-10.063, 12.046, 8.637], [-4.097, 8.078, 9.819], [-3.835, 4.056, 9.849], [-4.114, 12.021, 9.952], [0.068, 4.023, 9.962], [0.017, 0.068, 10.13], [-8.123, 11.993, 10.136], [-1.925, 7.956, 11.496], [-4.176, 6.156, 11.464], [-3.683, 10.065, 11.409], [-0.133, 6.028, 11.36], [-8.467, 9.87, 11.52], [0.132, 2.184, 11.564], [-8.115, 14.073, 11.572], [-5.386, 8.548, 12.548], [-2.412, 5.082, 13.398], [-11.865, 12.111, 13.342], [-8.395, 12.006, 13.313], [1.964, 2.21, 13.399], [-5.099, 11.404, 13.33], [-6.195, 13.868, 13.416], [0.894, 4.666, 13.426], [-5.936, 6.028, 13.832], [-3.408, 7.507, 13.744], [-0.49, 7.102, 13.724], [-7.281, 9.56, 13.643], [-1.072, 2.638, 13.697], [-9.994, 12.065, 15.547], [-3.582, 11.242, 15.552], [-5.166, 8.946, 15.407], [2.476, 4.302, 15.646], [-6.74, 11.641, 15.635], [-3.88, 5.294, 15.7], [-0.747, 4.867, 15.73], [-8.094, 14.051, 15.696], [0.544, 2.326, 15.736], [-2.096, 7.566, 15.985], [-2.747, 2.878, 15.775], [-8.766, 9.635, 15.757], [-6.93, 9.184, 17.804], [-3.787, 8.851, 17.74], [-6.582, 13.716, 17.974], [-1.038, 2.643, 18.022], [-9.832, 14.12, 18.004], [-0.259, 7.012, 17.932], [-5.038, 11.209, 17.804], [-5.565, 6.543, 17.42], [-8.45, 11.704, 17.986], [0.965, 4.587, 18.003], [-11.807, 12.196, 18.031], [-2.489, 5.315, 18.097], [-3.307, 10.831, 19.984], [-4.165, 6.419, 19.909], [-6.632, 11.305, 20.073], [2.658, 4.271, 20.224], [-10.261, 11.815, 20.219], [-0.553, 4.957, 20.058], [-5.334, 8.783, 19.936], [-1.92, 8.228, 19.653], [-8.736, 9.32, 20.065], [0.522, 2.385, 20.502], [-8.146, 13.856, 20.254], [-2.796, 3.182, 20.149], [-3.533, 8.464, 22.2], [-0.331, 8.078, 22.209], [-7.005, 8.931, 22.188], [-9.653, 13.757, 22.454], [-6.455, 13.428, 22.324], [-1.164, 3.456, 22.337], [-5.632, 6.447, 22.138], [-2.227, 5.976, 21.977], [-4.989, 10.87, 22.237], [-11.866, 12.053, 22.765], [-8.384, 11.417, 22.343], [1.105, 5.223, 22.271]]}, "structure_relaxed_in_r2scan": {"lattice_angstrom": [[4.013, 4.013, 0.0], [-12.04, 12.04, 0.0], [0.404, -1.475, 38.713]], "species": ["Hf", "Hf", "Hf", "Hf", "Hf", "Rh", "Rh", "Rh", "Hf", "Rh", "Rh", "Rh", "Rh", "Rh", "Rh", "Hf", "Rh", "Rh", "Hf", "Hf", "Hf", "Rh", "Hf", "Hf", "Ge", "Ge", "Ge", "Ge", "Ge", "Hf", "Ge", "Ge", "Ge", "Ge", "Ge", "Ge", "Ge", "Ge", "Ge", "Ge", "Ge", "Ge", "Ge", "Ge", "Ge", "Ge", "Ge", "Ge", "Ge", "Ge", "Ge", "Ge", "Ge", "Ge", "Ge", "Ge", "Ge", "Ge", "Ge", "Ge", "Ge", "Ge", "Ge", "Ge", "Ge", "Ge", "Ge", "Ge", "Ge", "Ge", "Ge", "Ge", "Ge", "Ge", "Ge", "Ge", "Ge", "Ge", "Ge", "Ge", "Ge", "Ge", "Ge", "Ge", "Ge", "Ge", "Ge", "Ge", "Ge", "Ge", "Ge", "Ge", "Ge", "Ge", "Ge", "Ge", "Ge", "Ge", "Ge", "Ge", "Ge", "Ge", "Ge", "Ge", "Ge", "Ge", "Ge", "Ge", "Ge", "Ge", "Ge", "Ge", "Ge", "Ge", "Ge", "Ge", "Hf", "Ge", "Ge", "Ge", "Ge", "Ge", "Ge", "Ge", "Hf", "Hf", "Hf", "Rh", "Hf", "Rh", "Hf", "Hf", "Rh", "Rh", "Rh", "Rh", "Rh", "Rh", "Hf", "Rh", "Rh", "Rh", "Rh", "Hf", "Hf", "Hf", "Hf", "Hf", "Rh", "Rh", "Rh", "Rh", "Rh", "Rh", "Hf", "Hf", "Hf", "Hf", "Hf", "Hf", "Rh", "Rh", "Rh", "Rh", "Rh", "Rh", "Hf", "Hf", "Hf", "Hf", "Hf", "Hf", "Rh", "Rh", "Rh", "Rh", "Rh", "Rh", "Hf", "Hf", "Hf", "Hf", "Hf", "Hf"], "cartesian_positions_angstrom": [[-9.134, 10.561, -14.226], [0.32, 4.479, -14.473], [-2.268, 9.863, -14.276], [-3.007, 5.381, -14.294], [-5.751, 10.088, -14.276], [-1.876, 2.857, -14.173], [-0.979, 7.396, -14.226], [-7.129, 12.531, -14.211], [-8.71, 15.212, -13.926], [-10.321, 12.93, -14.103], [-7.898, 8.145, -14.129], [-4.141, 7.838, -14.195], [-10.731, 10.508, -12.18], [-1.276, 5.191, -12.185], [1.558, 4.575, -12.208], [0.072, 2.064, -12.301], [-4.003, 9.969, -12.037], [-7.842, 10.224, -11.851], [-6.011, 8.002, -12.002], [-8.859, 12.751, -11.832], [0.745, 7.107, -11.958], [-4.167, 5.679, -11.861], [-2.47, 7.791, -11.936], [-5.547, 12.146, -11.871], [-8.478, 15.626, -10.984], [-2.109, 9.974, -10.184], [-5.917, 10.033, -10.132], [-9.569, 10.264, -10.03], [-2.509, 5.758, -10.048], [-0.068, 4.237, -10.069], [1.729, 2.067, -9.953], [-1.722, 1.913, -9.948], [-5.929, 12.099, -8.669], [-2.121, 7.953, -8.708], [-6.025, 7.997, -8.656], [-9.94, 12.116, -8.456], [-2.18, 3.947, -8.357], [2.148, 4.013, -8.373], [-4.047, 8.028, -7.184], [-8.001, 8.018, -7.174], [-7.909, 12.068, -7.128], [-0.211, 8.004, -7.09], [-11.916, 11.986, -6.989], [-0.018, 4.063, -7.033], [-8.003, 10.028, -5.718], [-8.004, 13.998, -5.628], [-4.036, 6.041, -5.708], [-4.015, 10.028, -5.712], [-0.001, 2.011, -5.671], [-0.021, 6.047, -5.634], [-2.007, 10.033, -4.257], [-6.02, 10.033, -4.257], [2.007, 6.02, -4.257], [-2.007, 6.02, -4.257], [-6.02, 14.047, -4.257], [2.007, 2.007, -4.257], [-6.02, 8.027, -2.838], [-6.02, 12.04, -2.838], [-2.007, 4.013, -2.838], [-2.007, 8.027, -2.838], [-10.033, 12.04, -2.838], [2.007, 4.013, -2.838], [0.0, 8.027, -1.419], [-4.013, 8.027, -1.419], [4.013, 4.013, -1.419], [0.0, 4.013, -1.419], [-4.013, 12.04, -1.419], [-8.027, 12.04, -1.419], [-4.013, 6.02, 0.0], [-4.013, 10.033, 0.0], [0.0, 2.007, 0.0], [0.0, 6.02, 0.0], [-8.027, 10.033, 0.0], [-8.027, 14.047, 0.0], [2.007, 6.02, 1.419], [-2.007, 6.02, 1.419], [-6.02, 14.047, 1.419], [2.007, 2.007, 1.419], [-2.007, 10.033, 1.419], [-6.02, 10.033, 1.419], [-2.007, 4.013, 2.838], [-2.007, 8.027, 2.838], [-10.033, 12.04, 2.838], [2.007, 4.013, 2.838], [-6.02, 8.027, 2.838], [-6.02, 12.04, 2.838], [4.013, 4.013, 4.257], [0.0, 4.013, 4.257], [-4.013, 12.04, 4.257], [-8.027, 12.04, 4.257], [0.0, 8.027, 4.257], [-4.013, 8.027, 4.257], [0.047, 2.001, 5.676], [0.016, 6.009, 5.664], [-8.084, 10.032, 5.678], [-8.025, 14.042, 5.69], [-4.008, 6.02, 5.67], [-4.02, 10.044, 5.674], [-1.987, 5.999, 7.078], [-6.015, 6.034, 7.09], [-6.066, 10.083, 7.044], [2.046, 5.952, 7.051], [-10.003, 14.019, 7.146], [-6.056, 14.043, 7.164], [-1.902, 8.013, 8.465], [-1.879, 3.942, 8.43], [-6.077, 8.097, 8.444], [-6.116, 12.009, 8.575], [2.119, 4.003, 8.552], [-10.04, 12.028, 8.62], [-4.036, 8.099, 9.798], [-3.8, 3.936, 9.889], [-4.069, 12.031, 9.896], [0.101, 3.902, 9.883], [0.032, 0.029, 10.108], [-8.094, 11.981, 10.126], [-1.788, 8.041, 11.52], [-4.229, 6.339, 11.521], [-3.661, 10.08, 11.386], [-0.546, 5.777, 11.284], [-8.406, 9.828, 11.53], [0.112, 2.137, 11.563], [-8.128, 14.062, 11.572], [-5.361, 8.54, 12.561], [-2.442, 5.069, 13.338], [-11.826, 12.092, 13.403], [-8.352, 11.976, 13.332], [1.932, 2.239, 13.34], [-5.057, 11.358, 13.342], [-6.155, 13.831, 13.373], [0.894, 4.692, 13.409], [-5.915, 6.081, 13.836], [-3.302, 7.59, 13.744], [-0.386, 7.102, 13.648], [-7.248, 9.52, 13.67], [-1.083, 2.634, 13.67], [-9.952, 12.065, 15.492], [-3.546, 11.228, 15.62], [-5.13, 8.941, 15.458], [2.5, 4.337, 15.691], [-6.76, 11.59, 15.676], [-3.865, 5.337, 15.721], [-0.712, 4.874, 15.694], [-8.102, 14.041, 15.698], [0.552, 2.347, 15.719], [-2.062, 7.629, 16.0], [-2.729, 2.924, 15.77], [-8.788, 9.585, 15.764], [-6.909, 9.209, 17.839], [-3.773, 8.887, 17.802], [-6.669, 13.706, 17.962], [-1.07, 2.615, 17.984], [-9.831, 14.152, 17.954], [-0.231, 7.048, 17.926], [-5.06, 11.222, 17.835], [-5.539, 6.584, 17.488], [-8.461, 11.683, 17.948], [0.933, 4.596, 18.001], [-11.809, 12.215, 18.001], [-2.492, 5.367, 18.082], [-3.328, 10.879, 20.035], [-4.095, 6.548, 19.954], [-6.672, 11.335, 20.104], [2.653, 4.266, 20.222], [-10.202, 11.836, 20.166], [-0.592, 4.985, 20.046], [-5.367, 8.825, 19.988], [-1.873, 8.306, 19.679], [-8.767, 9.357, 20.04], [0.472, 2.394, 20.496], [-8.149, 13.898, 20.231], [-2.822, 3.206, 20.151], [-3.521, 8.569, 22.248], [-0.292, 8.238, 22.202], [-7.161, 8.964, 22.25], [-9.675, 13.816, 22.414], [-6.425, 13.5, 22.311], [-1.148, 3.483, 22.331], [-5.642, 6.542, 22.178], [-2.152, 6.082, 21.965], [-5.031, 10.937, 22.248], [-11.889, 12.105, 22.725], [-8.396, 11.501, 22.349], [1.119, 5.263, 22.284]]}}, {"contact_face": "(110)", "contact_strains_percent": [6.8, 0.7], "area_angstrom2": 96.6, "formula": "Ge96Hf35Rh37", "electron_barrier_eV": 0.52, "hole_barrier_eV": 0.13, "interface_energy_J_per_m2": 0.46, "rough_electron_barriers_at_the_semiconductors_upper_and_lower_faces_from_the_field_in_its_middle_eV": [0.58, 0.46], "k_mesh": [4, 2, 1], "largest_force_eV_per_angstrom": 0.092, "relaxation_settled": true, "thickest_mixed_layer_angstrom": 1.2, "contact_atoms": 72, "contact_atoms_over_3.6_angstrom_from_the_semiconductors": 37, "structure_from_the_learned_potential": {"lattice_angstrom": [[8.027, 0.0, 0.0], [0.0, 12.04, 0.0], [-3.737, -4.063, 35.283]], "species": ["Rh", "Rh", "Rh", "Hf", "Hf", "Rh", "Hf", "Rh", "Hf", "Rh", "Hf", "Hf", "Ge", "Rh", "Rh", "Rh", "Ge", "Hf", "Rh", "Rh", "Hf", "Hf", "Hf", "Hf", "Ge", "Ge", "Ge", "Ge", "Ge", "Ge", "Ge", "Ge", "Ge", "Ge", "Ge", "Ge", "Ge", "Ge", "Ge", "Ge", "Ge", "Ge", "Ge", "Ge", "Ge", "Ge", "Ge", "Ge", "Ge", "Ge", "Ge", "Ge", "Ge", "Ge", "Ge", "Ge", "Ge", "Ge", "Ge", "Ge", "Ge", "Ge", "Ge", "Ge", "Ge", "Ge", "Ge", "Ge", "Ge", "Ge", "Ge", "Ge", "Ge", "Ge", "Ge", "Ge", "Ge", "Ge", "Ge", "Ge", "Ge", "Ge", "Ge", "Ge", "Ge", "Ge", "Ge", "Ge", "Ge", "Ge", "Ge", "Ge", "Ge", "Ge", "Ge", "Ge", "Ge", "Ge", "Ge", "Ge", "Ge", "Ge", "Ge", "Ge", "Ge", "Ge", "Ge", "Ge", "Ge", "Ge", "Ge", "Ge", "Rh", "Ge", "Rh", "Ge", "Ge", "Ge", "Ge", "Ge", "Hf", "Hf", "Rh", "Hf", "Rh", "Hf", "Hf", "Rh", "Hf", "Rh", "Rh", "Rh", "Hf", "Rh", "Rh", "Rh", "Rh", "Rh", "Hf", "Hf", "Rh", "Hf", "Hf", "Hf", "Rh", "Rh", "Rh", "Rh", "Rh", "Rh", "Hf", "Hf", "Hf", "Hf", "Hf", "Hf", "Rh", "Rh", "Rh", "Rh", "Rh", "Rh", "Hf", "Hf", "Hf", "Hf", "Hf", "Hf"], "cartesian_positions_angstrom": [[4.124, 2.023, -14.266], [6.826, 0.303, -14.283], [6.775, 6.435, -14.208], [1.347, 7.192, -14.294], [6.678, 3.104, -14.146], [1.272, 10.513, -14.101], [4.037, 11.226, -13.854], [4.236, 7.918, -14.188], [1.464, 1.344, -14.03], [1.328, 4.382, -14.002], [4.252, 5.204, -13.903], [6.781, 9.424, -13.885], [2.636, 9.012, -12.499], [0.075, 2.454, -12.045], [2.668, 6.46, -12.112], [0.1, 8.064, -12.086], [3.573, 1.089, -11.89], [7.513, 5.303, -12.0], [5.227, 3.052, -11.915], [4.441, 10.452, -11.313], [6.268, 0.402, -11.734], [5.236, 7.855, -11.598], [1.355, 11.473, -11.527], [2.441, 3.649, -11.522], [4.647, 5.246, -11.05], [6.982, 9.965, -10.834], [1.384, 6.043, -10.027], [2.463, 9.752, -9.878], [1.017, 1.888, -9.799], [6.494, 2.419, -9.845], [6.567, 6.142, -9.568], [5.933, -0.004, -8.876], [1.818, 11.894, -8.574], [6.102, 8.39, -8.666], [2.025, 3.96, -8.626], [2.036, 7.855, -8.442], [6.132, 4.159, -8.214], [3.965, 12.083, -7.292], [7.841, 11.964, -7.172], [4.116, 8.003, -7.128], [3.981, 4.0, -7.083], [8.029, 8.098, -7.091], [0.149, 4.011, -6.962], [4.006, 1.968, -5.708], [4.024, 6.016, -5.672], [4.006, 10.075, -5.751], [0.004, 1.931, -5.683], [0.016, 6.07, -5.657], [-0.013, 10.058, -5.65], [6.02, 10.033, -4.257], [6.02, 2.007, -4.257], [6.02, 6.02, -4.257], [2.007, 10.033, -4.257], [2.007, 2.007, -4.257], [2.007, 6.02, -4.257], [6.02, 12.04, -2.838], [6.02, 4.013, -2.838], [6.02, 8.027, -2.838], [2.007, 12.04, -2.838], [2.007, 4.013, -2.838], [2.007, 8.027, -2.838], [0.0, 8.027, -1.419], [0.0, 0.0, -1.419], [0.0, 4.013, -1.419], [4.013, 8.027, -1.419], [4.013, 0.0, -1.419], [4.013, 4.013, -1.419], [0.0, 10.033, 0.0], [0.0, 2.007, 0.0], [0.0, 6.02, 0.0], [4.013, 10.033, 0.0], [4.013, 2.007, 0.0], [4.013, 6.02, 0.0], [2.007, 6.02, 1.419], [2.007, 10.033, 1.419], [2.007, 2.007, 1.419], [6.02, 6.02, 1.419], [6.02, 10.033, 1.419], [6.02, 2.007, 1.419], [2.007, 8.027, 2.838], [2.007, 12.04, 2.838], [2.007, 4.013, 2.838], [6.02, 8.027, 2.838], [6.02, 12.04, 2.838], [6.02, 4.013, 2.838], [4.013, 4.013, 4.257], [4.013, 8.027, 4.257], [4.013, 0.0, 4.257], [8.027, 4.013, 4.257], [8.027, 8.027, 4.257], [8.027, 0.0, 4.257], [4.019, 6.001, 5.722], [4.001, 10.04, 5.649], [4.069, 2.007, 5.73], [7.964, 6.034, 5.744], [8.051, 10.021, 5.582], [8.049, 2.017, 5.71], [6.079, 10.013, 6.947], [1.959, 10.014, 7.012], [2.034, 1.959, 7.127], [1.985, 6.001, 7.131], [6.092, 2.052, 7.224], [5.962, 6.084, 7.278], [2.137, 8.068, 8.482], [6.115, 11.936, 8.432], [1.893, 11.951, 8.496], [1.954, 3.951, 8.552], [5.79, 8.268, 8.645], [6.076, 4.028, 8.884], [4.033, 11.382, 9.544], [7.997, 7.855, 9.761], [3.889, 4.229, 10.019], [3.896, 8.973, 10.106], [7.994, 11.673, 10.133], [6.674, 1.778, 10.292], [0.685, 3.141, 10.538], [7.294, 5.588, 10.595], [4.362, 6.663, 10.619], [1.727, 9.034, 11.194], [4.288, 1.362, 11.126], [5.762, 9.166, 12.095], [5.816, 3.477, 12.14], [2.495, 2.519, 12.327], [3.03, 11.223, 12.176], [0.247, 10.558, 12.38], [3.043, 5.138, 12.525], [0.156, 1.284, 12.558], [5.771, 11.869, 12.382], [0.372, 7.192, 12.604], [5.836, 6.237, 12.67], [3.279, 7.792, 12.633], [0.362, 4.481, 12.666], [4.443, 1.271, 14.297], [4.391, 10.143, 14.353], [7.031, 8.572, 14.489], [6.92, 2.52, 14.649], [4.388, 4.184, 14.653], [1.847, 0.088, 14.45], [1.729, 9.291, 14.442], [1.708, 3.209, 14.748], [1.83, 6.184, 14.699], [4.539, 7.268, 14.826], [6.97, 11.252, 14.607], [7.021, 5.2, 14.826], [5.772, 6.053, 17.011], [5.766, 0.285, 16.788], [2.989, 8.43, 16.675], [0.344, 4.346, 16.939], [3.138, 1.895, 16.65], [0.36, 10.375, 16.726], [3.038, 5.265, 16.867], [3.12, 11.22, 16.629], [0.346, 7.268, 16.724], [5.634, 3.174, 17.028], [0.37, 1.186, 16.721], [5.817, 9.302, 16.882], [4.269, 4.548, 19.124], [4.389, 10.312, 18.931], [1.626, 6.204, 19.126], [7.205, 1.947, 19.033], [1.701, 0.126, 18.923], [7.109, 8.005, 19.062], [1.793, 3.175, 18.898], [1.634, 9.163, 18.881], [7.102, 5.219, 19.182], [4.319, 1.077, 19.002], [7.087, 11.266, 19.088], [4.372, 7.31, 18.94]]}, "structure_relaxed_in_r2scan": {"lattice_angstrom": [[8.027, 0.0, 0.0], [0.0, 12.04, 0.0], [-3.732, -4.087, 35.273]], "species": ["Rh", "Rh", "Rh", "Hf", "Hf", "Rh", "Hf", "Rh", "Hf", "Rh", "Hf", "Hf", "Ge", "Rh", "Rh", "Rh", "Ge", "Hf", "Rh", "Rh", "Hf", "Hf", "Hf", "Hf", "Ge", "Ge", "Ge", "Ge", "Ge", "Ge", "Ge", "Ge", "Ge", "Ge", "Ge", "Ge", "Ge", "Ge", "Ge", "Ge", "Ge", "Ge", "Ge", "Ge", "Ge", "Ge", "Ge", "Ge", "Ge", "Ge", "Ge", "Ge", "Ge", "Ge", "Ge", "Ge", "Ge", "Ge", "Ge", "Ge", "Ge", "Ge", "Ge", "Ge", "Ge", "Ge", "Ge", "Ge", "Ge", "Ge", "Ge", "Ge", "Ge", "Ge", "Ge", "Ge", "Ge", "Ge", "Ge", "Ge", "Ge", "Ge", "Ge", "Ge", "Ge", "Ge", "Ge", "Ge", "Ge", "Ge", "Ge", "Ge", "Ge", "Ge", "Ge", "Ge", "Ge", "Ge", "Ge", "Ge", "Ge", "Ge", "Ge", "Ge", "Ge", "Ge", "Ge", "Ge", "Ge", "Ge", "Ge", "Ge", "Rh", "Ge", "Rh", "Ge", "Ge", "Ge", "Ge", "Ge", "Hf", "Hf", "Rh", "Hf", "Rh", "Hf", "Hf", "Rh", "Hf", "Rh", "Rh", "Rh", "Hf", "Rh", "Rh", "Rh", "Rh", "Rh", "Hf", "Hf", "Rh", "Hf", "Hf", "Hf", "Rh", "Rh", "Rh", "Rh", "Rh", "Rh", "Hf", "Hf", "Hf", "Hf", "Hf", "Hf", "Rh", "Rh", "Rh", "Rh", "Rh", "Rh", "Hf", "Hf", "Hf", "Hf", "Hf", "Hf"], "cartesian_positions_angstrom": [[4.007, 1.903, -14.191], [6.79, 0.262, -14.285], [6.756, 6.432, -14.233], [1.339, 7.156, -14.298], [6.623, 3.043, -14.099], [1.241, 10.518, -14.088], [3.96, 11.251, -13.801], [4.184, 7.898, -14.21], [1.359, 1.309, -13.958], [1.227, 4.292, -14.008], [4.313, 5.233, -13.893], [6.713, 9.398, -13.912], [2.628, 9.0, -12.499], [0.012, 2.532, -11.832], [2.661, 6.468, -12.135], [0.09, 8.11, -12.143], [3.527, 1.063, -11.671], [7.473, 5.296, -12.016], [5.149, 3.035, -11.951], [4.35, 10.504, -11.255], [6.25, 0.39, -11.738], [5.205, 7.843, -11.61], [1.307, 11.408, -11.555], [2.448, 3.707, -11.626], [4.614, 5.239, -10.998], [6.928, 9.939, -10.852], [1.323, 6.037, -10.076], [2.37, 9.78, -9.827], [1.474, 1.794, -9.924], [6.372, 2.441, -9.907], [6.53, 6.147, -9.565], [5.908, 0.036, -8.887], [1.881, 11.886, -8.461], [6.077, 8.386, -8.682], [2.076, 3.979, -8.656], [2.008, 7.825, -8.458], [6.141, 4.141, -8.22], [4.025, 12.092, -7.222], [7.826, 11.986, -7.186], [4.091, 8.01, -7.143], [3.997, 4.01, -7.072], [8.009, 8.086, -7.099], [0.18, 3.993, -7.003], [4.013, 1.991, -5.684], [4.028, 6.032, -5.671], [4.006, 10.06, -5.742], [0.005, 1.936, -5.687], [0.017, 6.054, -5.672], [-0.02, 10.061, -5.664], [6.02, 10.033, -4.257], [6.02, 2.007, -4.257], [6.02, 6.02, -4.257], [2.007, 10.033, -4.257], [2.007, 2.007, -4.257], [2.007, 6.02, -4.257], [6.02, 12.04, -2.838], [6.02, 4.013, -2.838], [6.02, 8.027, -2.838], [2.007, 12.04, -2.838], [2.007, 4.013, -2.838], [2.007, 8.027, -2.838], [0.0, 8.027, -1.419], [0.0, 0.0, -1.419], [0.0, 4.013, -1.419], [4.013, 8.027, -1.419], [4.013, 0.0, -1.419], [4.013, 4.013, -1.419], [0.0, 10.033, 0.0], [0.0, 2.007, 0.0], [0.0, 6.02, 0.0], [4.013, 10.033, 0.0], [4.013, 2.007, 0.0], [4.013, 6.02, 0.0], [2.007, 6.02, 1.419], [2.007, 10.033, 1.419], [2.007, 2.007, 1.419], [6.02, 6.02, 1.419], [6.02, 10.033, 1.419], [6.02, 2.007, 1.419], [2.007, 8.027, 2.838], [2.007, 12.04, 2.838], [2.007, 4.013, 2.838], [6.02, 8.027, 2.838], [6.02, 12.04, 2.838], [6.02, 4.013, 2.838], [4.013, 4.013, 4.257], [4.013, 8.027, 4.257], [4.013, 0.0, 4.257], [8.027, 4.013, 4.257], [8.027, 8.027, 4.257], [8.027, 0.0, 4.257], [4.018, 6.001, 5.717], [3.995, 10.041, 5.654], [4.048, 2.007, 5.706], [7.966, 6.038, 5.753], [8.04, 10.022, 5.584], [8.044, 2.024, 5.693], [6.071, 10.023, 6.968], [1.948, 10.014, 7.008], [2.026, 1.976, 7.103], [1.992, 6.02, 7.143], [6.074, 2.063, 7.184], [5.96, 6.089, 7.275], [2.185, 8.092, 8.491], [6.116, 11.974, 8.437], [1.89, 11.977, 8.466], [1.986, 3.962, 8.556], [5.81, 8.27, 8.67], [6.061, 4.042, 8.856], [4.026, 11.402, 9.525], [8.03, 7.761, 9.743], [3.91, 4.279, 10.05], [3.927, 9.031, 10.195], [8.021, 11.729, 10.114], [6.656, 1.797, 10.342], [0.694, 3.123, 10.517], [7.276, 5.564, 10.606], [4.397, 6.716, 10.626], [1.705, 8.99, 11.155], [4.251, 1.338, 11.164], [5.798, 9.213, 12.107], [5.813, 3.414, 12.191], [2.5, 2.622, 12.287], [3.08, 11.143, 12.174], [0.302, 10.624, 12.291], [3.086, 5.174, 12.56], [0.234, 1.305, 12.585], [5.82, 11.929, 12.403], [0.387, 7.179, 12.637], [5.841, 6.264, 12.666], [3.27, 7.81, 12.671], [0.374, 4.502, 12.639], [4.455, 1.216, 14.326], [4.452, 10.208, 14.408], [7.071, 8.635, 14.498], [6.95, 2.529, 14.708], [4.387, 4.165, 14.696], [1.861, 0.022, 14.479], [1.749, 9.289, 14.465], [1.742, 3.2, 14.774], [1.801, 6.156, 14.739], [4.589, 7.283, 14.867], [7.043, 11.266, 14.572], [7.015, 5.173, 14.802], [5.733, 5.953, 16.991], [5.769, 0.122, 16.805], [2.988, 8.49, 16.718], [0.347, 4.359, 16.938], [3.151, 1.777, 16.65], [0.329, 10.375, 16.79], [3.024, 5.266, 16.864], [3.099, 11.172, 16.673], [0.304, 7.246, 16.721], [5.604, 3.142, 17.061], [0.364, 1.159, 16.702], [5.83, 9.307, 16.859], [4.221, 4.542, 19.127], [4.418, 10.261, 18.965], [1.551, 6.231, 19.102], [7.177, 1.874, 18.999], [1.716, 0.112, 18.951], [7.004, 8.022, 19.037], [1.781, 3.152, 18.827], [1.592, 9.107, 18.919], [7.073, 5.197, 19.205], [4.312, 1.034, 19.005], [7.098, 11.206, 19.158], [4.339, 7.278, 18.913]]}}, {"contact_face": "(100)", "contact_strains_percent": [-2.5, -2.5], "area_angstrom2": 80.5, "formula": "Ge70Hf35Rh40", "electron_barrier_eV": 0.45, "hole_barrier_eV": 0.21, "interface_energy_J_per_m2": 0.69, "rough_electron_barriers_at_the_semiconductors_upper_and_lower_faces_from_the_field_in_its_middle_eV": [0.24, 0.65], "depth_of_the_deepest_atom_whose_bonding_differs_from_the_bulks_angstrom": 4.5, "k_mesh": [4, 4, 1], "largest_force_eV_per_angstrom": 0.114, "relaxation_settled": true, "thickest_mixed_layer_angstrom": 1.0, "contact_atoms": 75, "contact_atoms_over_3.6_angstrom_from_the_semiconductors": 45, "structure_from_the_learned_potential": {"lattice_angstrom": [[4.013, 8.027, 0.0], [-8.027, 4.013, 0.0], [-3.768, 1.278, 34.962]], "species": ["Hf", "Hf", "Hf", "Hf", "Hf", "Hf", "Hf", "Hf", "Rh", "Rh", "Rh", "Rh", "Rh", "Rh", "Rh", "Rh", "Ge", "Ge", "Ge", "Hf", "Ge", "Ge", "Ge", "Ge", "Ge", "Ge", "Ge", "Ge", "Ge", "Ge", "Ge", "Ge", "Ge", "Ge", "Ge", "Ge", "Ge", "Ge", "Ge", "Ge", "Ge", "Ge", "Ge", "Ge", "Ge", "Ge", "Ge", "Ge", "Ge", "Ge", "Ge", "Ge", "Ge", "Ge", "Ge", "Ge", "Ge", "Ge", "Ge", "Ge", "Ge", "Ge", "Ge", "Ge", "Ge", "Ge", "Ge", "Ge", "Ge", "Ge", "Ge", "Ge", "Ge", "Ge", "Ge", "Ge", "Ge", "Ge", "Ge", "Ge", "Ge", "Ge", "Ge", "Hf", "Ge", "Hf", "Ge", "Ge", "Ge", "Rh", "Rh", "Rh", "Rh", "Rh", "Rh", "Rh", "Rh", "Hf", "Hf", "Hf", "Hf", "Hf", "Hf", "Hf", "Hf", "Rh", "Rh", "Rh", "Rh", "Rh", "Rh", "Rh", "Rh", "Hf", "Hf", "Hf", "Hf", "Hf", "Hf", "Hf", "Hf", "Rh", "Rh", "Rh", "Rh", "Rh", "Rh", "Rh", "Rh", "Hf", "Hf", "Hf", "Hf", "Hf", "Hf", "Hf", "Hf", "Rh", "Rh", "Rh", "Rh", "Rh", "Rh", "Rh", "Rh"], "cartesian_positions_angstrom": [[-1.272, 5.804, -12.37], [-5.229, 7.883, -12.263], [1.796, 6.756, -12.271], [-3.359, 1.813, -12.292], [-0.133, 2.739, -12.261], [-2.311, 8.898, -12.322], [-4.209, 4.764, -11.877], [-7.172, 3.791, -11.722], [2.529, 8.742, -10.786], [-0.277, 7.708, -10.851], [-1.985, 3.655, -10.743], [-3.186, 7.031, -10.773], [0.713, 4.795, -10.692], [-6.06, 6.117, -10.504], [-4.542, 9.816, -10.462], [-1.553, 10.16, -10.183], [-1.313, 5.832, -9.519], [-3.257, 1.886, -9.38], [-5.769, 8.013, -8.902], [-0.163, 2.052, -8.931], [-5.937, 4.159, -8.862], [2.098, 7.331, -8.782], [-2.097, 8.271, -8.714], [-2.059, 3.974, -8.156], [0.026, 8.008, -7.302], [-3.968, 11.984, -7.19], [-4.012, 8.045, -7.157], [0.228, 3.995, -7.014], [-4.205, 4.077, -7.034], [-0.013, 9.995, -5.719], [-4.03, 6.082, -5.666], [-4.0, 10.025, -5.702], [0.014, 1.939, -5.658], [0.007, 6.077, -5.699], [2.007, 6.02, -4.257], [-2.007, 2.007, -4.257], [-2.007, 6.02, -4.257], [-2.007, 10.033, -4.257], [-6.02, 6.02, -4.257], [2.007, 8.027, -2.838], [-2.007, 4.013, -2.838], [-2.007, 8.027, -2.838], [-6.02, 4.013, -2.838], [-6.02, 8.027, -2.838], [-4.013, 8.027, -1.419], [0.0, 0.0, -1.419], [0.0, 4.013, -1.419], [0.0, 8.027, -1.419], [-4.013, 4.013, -1.419], [-4.013, 10.033, 0.0], [0.0, 2.007, 0.0], [0.0, 6.02, 0.0], [0.0, 10.033, 0.0], [-4.013, 6.02, 0.0], [-2.007, 6.02, 1.419], [-2.007, 10.033, 1.419], [-6.02, 6.02, 1.419], [2.007, 6.02, 1.419], [-2.007, 2.007, 1.419], [-2.007, 8.027, 2.838], [-6.02, 4.013, 2.838], [-6.02, 8.027, 2.838], [2.007, 8.027, 2.838], [-2.007, 4.013, 2.838], [0.0, 4.013, 4.257], [0.0, 8.027, 4.257], [-4.013, 4.013, 4.257], [-4.013, 8.027, 4.257], [0.0, 0.0, 4.257], [-0.042, 6.022, 5.717], [-0.021, 10.022, 5.69], [-3.994, 6.03, 5.669], [-3.959, 10.021, 5.703], [-0.048, 2.012, 5.668], [2.017, 6.024, 7.076], [-6.044, 6.082, 7.042], [-1.959, 9.829, 7.183], [-2.047, 1.963, 7.145], [-2.052, 6.128, 7.191], [-6.068, 3.898, 8.469], [1.82, 7.914, 8.667], [-2.174, 4.05, 8.637], [-5.833, 8.166, 8.643], [-0.017, 2.051, 9.123], [-1.968, 7.962, 8.991], [-4.306, 5.849, 9.334], [-3.864, 10.817, 9.902], [-0.205, 5.276, 9.978], [-3.334, 2.025, 10.077], [-3.997, 8.43, 10.341], [0.05, 7.628, 10.43], [-1.588, 10.016, 10.764], [-6.236, 4.815, 10.906], [1.299, 3.634, 10.91], [2.799, 8.467, 10.981], [-1.564, 3.309, 11.1], [-2.468, 6.051, 11.105], [2.146, 5.998, 12.059], [-3.94, 3.991, 12.292], [-1.95, 8.152, 12.563], [-4.767, 6.94, 12.454], [-3.048, 11.024, 12.695], [0.079, 2.022, 12.716], [0.918, 9.045, 12.732], [-0.668, 5.153, 12.861], [-2.079, 3.108, 14.247], [2.876, 7.942, 14.134], [-5.794, 4.994, 14.082], [-1.013, 10.118, 14.421], [-0.112, 7.217, 14.526], [1.404, 3.994, 14.009], [-3.922, 9.07, 14.33], [-2.912, 6.051, 14.237], [1.077, 9.104, 16.03], [1.955, 6.007, 15.796], [-3.075, 11.209, 15.951], [-2.058, 8.114, 16.041], [-1.012, 5.068, 16.026], [0.058, 2.135, 15.96], [-5.018, 7.03, 15.913], [-4.018, 4.107, 15.919], [-2.0, 3.086, 17.614], [3.021, 8.151, 17.723], [-6.047, 5.101, 17.765], [-0.998, 10.149, 17.598], [0.004, 7.101, 17.672], [0.958, 4.07, 17.745], [-4.09, 9.145, 17.599], [-3.016, 6.057, 17.741], [1.02, 9.17, 19.45], [1.984, 6.109, 19.273], [-2.996, 11.107, 19.33], [-1.985, 8.144, 19.326], [-1.039, 5.046, 19.382], [-0.028, 2.079, 19.466], [-5.03, 7.099, 19.298], [-4.005, 4.045, 19.378], [-1.866, 2.867, 21.381], [3.01, 8.075, 21.004], [-6.024, 5.044, 21.09], [-0.989, 10.085, 21.129], [0.007, 7.124, 20.901], [0.972, 4.06, 21.041], [-4.032, 9.121, 20.948], [-3.031, 6.148, 20.934]]}, "structure_relaxed_in_r2scan": {"lattice_angstrom": [[4.013, 8.027, 0.0], [-8.027, 4.013, 0.0], [-4.067, 1.317, 34.938]], "species": ["Hf", "Hf", "Hf", "Hf", "Hf", "Hf", "Hf", "Hf", "Rh", "Rh", "Rh", "Rh", "Rh", "Rh", "Rh", "Rh", "Ge", "Ge", "Ge", "Hf", "Ge", "Ge", "Ge", "Ge", "Ge", "Ge", "Ge", "Ge", "Ge", "Ge", "Ge", "Ge", "Ge", "Ge", "Ge", "Ge", "Ge", "Ge", "Ge", "Ge", "Ge", "Ge", "Ge", "Ge", "Ge", "Ge", "Ge", "Ge", "Ge", "Ge", "Ge", "Ge", "Ge", "Ge", "Ge", "Ge", "Ge", "Ge", "Ge", "Ge", "Ge", "Ge", "Ge", "Ge", "Ge", "Ge", "Ge", "Ge", "Ge", "Ge", "Ge", "Ge", "Ge", "Ge", "Ge", "Ge", "Ge", "Ge", "Ge", "Ge", "Ge", "Ge", "Ge", "Hf", "Ge", "Hf", "Ge", "Ge", "Ge", "Rh", "Rh", "Rh", "Rh", "Rh", "Rh", "Rh", "Rh", "Hf", "Hf", "Hf", "Hf", "Hf", "Hf", "Hf", "Hf", "Rh", "Rh", "Rh", "Rh", "Rh", "Rh", "Rh", "Rh", "Hf", "Hf", "Hf", "Hf", "Hf", "Hf", "Hf", "Hf", "Rh", "Rh", "Rh", "Rh", "Rh", "Rh", "Rh", "Rh", "Hf", "Hf", "Hf", "Hf", "Hf", "Hf", "Hf", "Hf", "Rh", "Rh", "Rh", "Rh", "Rh", "Rh", "Rh", "Rh"], "cartesian_positions_angstrom": [[-1.093, 5.755, -12.338], [-5.062, 7.83, -12.257], [2.022, 6.738, -12.322], [-3.176, 1.82, -12.262], [0.041, 2.687, -12.225], [-2.131, 8.909, -12.346], [-4.051, 4.773, -11.708], [-6.976, 3.807, -11.627], [2.679, 8.705, -10.81], [-0.028, 7.642, -10.844], [-1.808, 3.632, -10.708], [-2.959, 7.022, -10.84], [0.954, 4.892, -10.623], [-5.971, 6.189, -10.381], [-4.226, 9.75, -10.575], [-1.308, 10.141, -10.203], [-1.204, 5.829, -9.464], [-3.06, 1.707, -9.28], [-5.997, 7.938, -8.598], [-0.116, 1.988, -8.847], [-5.872, 4.107, -8.852], [1.96, 6.903, -9.107], [-2.161, 8.311, -8.761], [-2.003, 3.993, -8.147], [0.006, 8.046, -7.354], [-4.111, 11.865, -7.29], [-4.026, 8.039, -7.14], [0.145, 3.954, -6.856], [-4.171, 4.034, -7.03], [-0.026, 9.969, -5.7], [-4.023, 6.052, -5.669], [-4.002, 10.011, -5.684], [0.013, 1.818, -5.653], [0.01, 6.122, -5.689], [2.007, 6.02, -4.257], [-2.007, 2.007, -4.257], [-2.007, 6.02, -4.257], [-2.007, 10.033, -4.257], [-6.02, 6.02, -4.257], [2.007, 8.027, -2.838], [-2.007, 4.013, -2.838], [-2.007, 8.027, -2.838], [-6.02, 4.013, -2.838], [-6.02, 8.027, -2.838], [-4.013, 8.027, -1.419], [0.0, 0.0, -1.419], [0.0, 4.013, -1.419], [0.0, 8.027, -1.419], [-4.013, 4.013, -1.419], [-4.013, 10.033, 0.0], [0.0, 2.007, 0.0], [0.0, 6.02, 0.0], [0.0, 10.033, 0.0], [-4.013, 6.02, 0.0], [-2.007, 6.02, 1.419], [-2.007, 10.033, 1.419], [-6.02, 6.02, 1.419], [2.007, 6.02, 1.419], [-2.007, 2.007, 1.419], [-2.007, 8.027, 2.838], [-6.02, 4.013, 2.838], [-6.02, 8.027, 2.838], [2.007, 8.027, 2.838], [-2.007, 4.013, 2.838], [0.0, 4.013, 4.257], [0.0, 8.027, 4.257], [-4.013, 4.013, 4.257], [-4.013, 8.027, 4.257], [0.0, 0.0, 4.257], [-0.023, 6.031, 5.678], [-0.047, 10.022, 5.662], [-3.914, 6.024, 5.689], [-3.98, 10.025, 5.685], [-0.056, 2.011, 5.675], [2.001, 6.057, 7.045], [-6.012, 6.055, 7.002], [-1.995, 9.818, 7.143], [-2.093, 1.982, 7.13], [-1.939, 6.134, 7.249], [-5.993, 3.827, 8.515], [1.73, 7.944, 8.639], [-2.407, 4.024, 8.608], [-5.866, 8.183, 8.578], [0.017, 2.015, 9.114], [-2.025, 8.008, 8.971], [-4.41, 5.876, 9.344], [-3.917, 10.848, 9.855], [-0.317, 5.322, 9.942], [-3.426, 2.033, 10.157], [-4.088, 8.454, 10.288], [0.003, 7.663, 10.405], [-1.691, 10.061, 10.766], [-6.308, 4.833, 10.916], [1.236, 3.679, 10.823], [2.745, 8.506, 10.923], [-1.613, 3.358, 10.952], [-2.557, 6.067, 11.109], [2.02, 6.008, 11.876], [-4.015, 3.983, 12.306], [-2.006, 8.173, 12.543], [-4.827, 6.943, 12.427], [-3.202, 11.064, 12.709], [-0.005, 2.103, 12.683], [0.917, 9.018, 12.778], [-0.793, 5.152, 12.906], [-2.137, 3.118, 14.339], [2.903, 8.119, 14.421], [-5.94, 4.996, 14.034], [-1.062, 10.151, 14.308], [-0.216, 7.241, 14.536], [1.352, 4.072, 13.869], [-3.989, 9.11, 14.282], [-3.036, 6.078, 14.343], [0.914, 9.131, 16.062], [1.831, 5.99, 15.745], [-3.136, 11.226, 16.001], [-2.155, 8.183, 16.002], [-1.095, 5.103, 16.064], [-0.036, 2.176, 15.984], [-5.16, 7.057, 15.874], [-4.183, 4.126, 15.919], [-2.175, 3.129, 17.535], [2.877, 8.192, 17.643], [-6.19, 5.125, 17.893], [-1.142, 10.159, 17.787], [-0.109, 7.169, 17.732], [0.8, 4.098, 17.846], [-4.217, 9.153, 17.456], [-3.131, 6.108, 17.59], [0.917, 9.226, 19.496], [1.87, 6.138, 19.261], [-3.187, 11.116, 19.339], [-2.146, 8.129, 19.287], [-1.204, 5.05, 19.382], [-0.169, 2.113, 19.489], [-5.137, 7.146, 19.278], [-4.137, 4.111, 19.371], [-1.951, 2.859, 21.485], [2.903, 8.096, 21.058], [-6.138, 5.098, 21.032], [-1.199, 10.122, 20.986], [-0.138, 7.115, 20.809], [0.883, 4.116, 21.004], [-4.165, 9.12, 21.011], [-3.157, 6.14, 20.969]]}}], "notes_on_the_results": {"notes": ["the chemical potentials given are in the middle of the range that the two crystals allow; the search could add or remove atoms at those, as if from a reservoir, and the interface energy includes what that gained; had the two crystals been their only source, with pure elements left over, the same cells would give about 0.8 J/m², or less if those elements reacted in turn", "at electron barriers under 0.28 eV the Fermi level is inside r²SCAN's own conduction band, whose electrons may hold the barrier up", "at hole barriers under 0.02 eV the Fermi level is inside r²SCAN's own valence band, whose holes may hold the barrier up"]}, "run_times": ["structure search with the learned potential PET-MAD, 4 runs (145 to 184 atoms): 532 to 1,043 s each on 16 vCPUs (AMD EPYC).", "r²SCAN relaxation in our DFT code, 3 runs (145 to 168 atoms): 395 to 1,285 s each on 16 vCPUs (AMD EPYC, Intel Xeon).", "r²SCAN single point in our DFT code (159 atoms): 318 s on 60 vCPUs (AMD EPYC).", "r²SCAN relaxation in our DFT code (184 atoms): 488 s on 60 vCPUs (AMD EPYC).", "r²SCAN single point in our DFT code, 3 runs (145 to 184 atoms): 181 to 256 s each on 60 vCPUs (AMD EPYC)."]}